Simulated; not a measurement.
{"material": "amorphous SiO₂/largely crystalline HfO₂ with an oxide layer of 75% Sc and 25% Nb", "family": "dipole layers between amorphous silica and largely crystalline hafnia", "design": {"dopant": "Sc", "codopant": "Nb", "share": 25}, "added_cations_1e14_per_cm2": {"Nb": 1.81, "Sc": 5.44}, "method": "Learned potentials made this structure. NEP89 quenched the two films, and PET-MAD relaxed them, and then, with every mass set to 25 u, melted the middle of the stack at 5000 K, held it at 3200 K for 4.5 ps, cooled it to 1400 K in 9 ps and then to 100 K, and relaxed it. r²SCAN at 500 eV (PAW, Γ point, dipole correction) then relaxed it for up to 12 steps, towards 0.12 eV/Å. Atoms tagged 0 stayed where the potentials put them, and those tagged 2 moved as one body. The undoped stacks' and crystalline oxides' values were calculated beforehand in the DFT code, with the same PAW files. A threshold shift is the vacuum step of a blank, which is the same stack with a layer of HfO₂, less this stack's.", "check_against_measurements": "This method missed its check: for six elements, differences between mean shifts were 0.32 V off, where 0.25 was allowed and predicting no change gives 0.44. That supports a large change's direction, and not its size. The other quantities are unchecked. No measured shift was compared for Nb. Measured with Sc alone, in other stacks: −0.05 V for a whole film of its oxide, with fixed charge taken out (Adachi et al., ECS Transactions 11(4), 157, 2007).", "limits": "There is no silicon channel, gate metal or fixed charge, and the layer was put at the interface by hand. The potentials have no explicit long-range electrostatics. PET-MAD's energies favour large dipoles more than r²SCAN's do, so it probably exaggerates differences between layers. The slab's free faces can set its gap. The melt's height is fixed by an assumed volume for each oxide, which the added thickness mostly repeats.", "note": "This is one small glass. Its step scatters from glass to glass by 0.6 to 1.2 V, depending on the layer, so only the mean of many is a prediction. A state's shares are as the DFT code divides it among the atoms, and another division would give other shares.", "zero_of_the_shifts": "The blank only adds HfO₂ to HfO₂, which should shift nothing, yet its vacuum step lies 0.26 ± 0.05 V from that of the stack with no layer, for an unknown cause. So the zero of these shifts is unsure by about that much, and those from the blank were mostly more negative than the measured ones. This layer's mean shift is negative from the blank and positive from the stack with no layer, so the calculation doesn't show which way it moves a threshold.", "threshold_shift_of_all_cells_V": {"mean": -0.209, "standard_error": 0.058, "cells": 128, "mean_from_the_stack_with_no_layer": 0.055}, "r2SCAN": {"vacuum_step_hafnia_less_silica_eV": -1.192, "slab_gap_eV": 3.6, "highest_filled_state_shares": {"O": 0.94, "Si": 0.0, "Hf": 0.05, "Nb": 0.0, "Sc": 0.0}, "lowest_empty_state_shares": {"O": 0.32, "Si": 0.0, "Hf": 0.05, "Nb": 0.61, "Sc": 0.02}, "threshold_shift_V": -0.177, "largest_force_left_eV_per_angstrom": 0.093, "dopants": {"Nb": {"effective_coordination_number": 4.78, "oxygen_bond_angstrom": 1.943, "share_of_its_oxygens_on_Si": 0.18, "share_of_its_oxygens_on_Hf": 0.64}, "Sc": {"effective_coordination_number": 4.36, "oxygen_bond_angstrom": 2.04, "share_of_its_oxygens_on_Si": 0.67, "share_of_its_oxygens_on_Hf": 0.42}}, "Si_O_Si_bridges": 37, "oxygens_on_one_Si": 22, "O_O_bonds": 0}, "structure_from_the_learned_potentials": {"cell_angstrom": [10.5, 10.5, 29.0], "elements": "O O Si O O O O Si Si O O Si O O O Si O O Si Si Si O O Si O O O Si O O Si Si O O O O O Si Si O O O Si Si O O Si O O Si O O O O O O O O O Si O Si Si O O O O Si Si O O Si Hf O O O Hf Hf O O O Hf O Hf O Hf Hf O O Hf Hf O O O O Hf O O O O Hf Hf O Hf Hf O O O O O O O O O Hf Hf Hf Hf O O O O O Hf O O Hf O O O O Hf O O O Hf Hf O O O Hf O O O O O Nb O O O O O O Sc O Sc O Sc O O O O Sc Sc Sc Nb", "tags": "1000101110101100011011011111001100111011010100010001010111100101000010001122121211112122222221222112121221121122111212221221111111121222112212211111111111111111111111", "positions_angstrom": [[6.313, 1.375, 12.663], [0.514, 7.755, 7.979], [7.578, 5.099, 6.017], [5.448, 2.96, 7.372], [8.27, 7.161, 11.604], [6.96, 9.418, 5.8], [7.459, 5.848, 13.527], [9.591, 0.453, 16.837], [3.118, 9.59, 9.971], [1.35, 4.02, 5.433], [0.723, 9.329, 12.142], [0.034, 3.964, 6.417], [0.2, 0.972, 10.94], [6.413, 10.397, 15.078], [3.249, 5.728, 5.663], [6.077, 6.374, 8.271], [7.47, 6.648, 5.444], [0.391, 7.044, 11.425], [9.43, 0.283, 10.152], [3.808, 7.034, 6.427], [6.952, 1.914, 11.285], [8.152, 0.898, 10.885], [5.039, 7.69, 5.599], [8.018, 7.376, 13.25], [9.451, 9.117, 10.206], [6.796, 8.424, 13.38], [5.791, 1.654, 10.199], [4.197, 4.651, 13.315], [6.71, 7.757, 7.704], [0.316, 5.029, 7.609], [5.232, 0.677, 9.084], [1.331, 0.348, 11.9], [4.504, 6.445, 7.801], [2.979, 3.756, 7.504], [9.585, 0.468, 13.864], [2.672, 0.24, 11.01], [9.606, 6.424, 9.437], [4.164, 3.02, 8.328], [9.537, 7.527, 10.62], [5.549, 3.883, 13.897], [4.05, 3.232, 5.18], [1.936, 5.982, 9.398], [5.555, 2.891, 5.765], [9.446, 2.032, 14.383], [9.461, 0.794, 8.611], [3.743, 1.508, 8.737], [9.966, 0.881, 7.082], [4.696, 9.727, 9.633], [0.534, 10.145, 6.769], [2.902, 4.169, 5.913], [2.411, 9.718, 8.509], [4.648, 5.468, 11.966], [6.595, 4.036, 5.253], [1.67, 0.583, 13.456], [0.008, 2.388, 6.805], [9.38, 7.827, 14.058], [5.961, 6.232, 9.856], [1.966, 7.684, 13.494], [2.793, 8.182, 10.836], [0.559, 6.25, 8.62], [9.084, 4.483, 5.852], [6.138, 8.791, 14.873], [1.488, 8.949, 7.423], [4.361, 3.973, 9.6], [8.576, 0.774, 6.272], [6.12, 1.372, 5.59], [6.996, 5.216, 7.553], [7.029, 0.372, 6.526], [1.596, 7.941, 11.972], [2.605, 8.134, 6.537], [6.599, 0.377, 8.151], [6.583, 7.89, 6.08], [7.155, 2.162, 18.158], [2.253, 5.791, 16.534], [6.513, 5.669, 23.811], [1.594, 0.421, 22.005], [4.425, 4.18, 19.774], [2.705, 9.168, 22.287], [0.243, 2.875, 14.044], [9.371, 3.92, 21.807], [2.898, 0.34, 18.165], [1.948, 2.258, 18.227], [3.206, 2.261, 20.027], [1.68, 9.185, 17.963], [4.071, 2.171, 23.776], [0.27, 9.41, 14.333], [0.119, 0.418, 23.393], [4.124, 0.422, 21.811], [9.32, 2.171, 23.767], [2.708, 2.171, 22.296], [7.955, 5.668, 22.284], [9.318, 5.674, 23.763], [6.515, 9.164, 23.812], [0.392, 7.243, 17.875], [1.262, 2.169, 23.82], [5.37, 0.415, 23.396], [4.122, 3.918, 21.812], [0.233, 5.769, 19.878], [0.776, 4.067, 18.21], [6.84, 3.916, 22.005], [7.146, 5.455, 18.223], [5.368, 7.416, 23.39], [2.845, 9.16, 20.192], [5.369, 3.917, 23.397], [7.957, 2.168, 22.289], [2.991, 3.646, 13.072], [2.892, 5.748, 20.082], [1.591, 3.919, 22.006], [5.418, 6.014, 19.313], [8.143, 7.278, 18.235], [9.369, 7.418, 21.8], [6.841, 0.417, 22.002], [2.44, 2.754, 16.281], [5.79, 5.033, 16.605], [9.722, 3.903, 19.692], [0.116, 3.919, 23.395], [4.242, 7.608, 19.7], [2.705, 5.671, 22.29], [1.261, 5.671, 23.814], [9.373, 0.423, 21.805], [8.205, 5.579, 20.141], [4.119, 7.416, 21.806], [6.514, 2.165, 23.816], [4.25, 0.256, 19.688], [0.247, 9.227, 19.409], [1.598, 8.962, 15.859], [9.578, 0.388, 19.786], [8.473, 0.486, 18.027], [6.158, 3.691, 19.049], [3.28, 4.088, 18.198], [5.601, 1.186, 18.673], [0.116, 7.418, 23.387], [8.371, 5.553, 16.244], [1.588, 7.419, 21.995], [4.071, 9.167, 23.762], [7.955, 9.168, 22.282], [7.154, 4.463, 15.148], [8.392, 9.203, 20.257], [6.839, 7.418, 21.994], [1.263, 9.166, 23.812], [9.494, 7.488, 19.672], [9.32, 9.169, 23.757], [4.069, 5.671, 23.767], [8.047, 2.839, 14.121], [3.018, 7.632, 18.073], [8.473, 3.84, 18.144], [5.967, 1.628, 14.507], [3.818, 5.641, 14.545], [9.582, 9.519, 16.103], [7.277, 3.495, 11.272], [0.533, 0.596, 17.576], [6.566, 2.569, 16.195], [7.054, 7.962, 15.882], [2.151, 2.381, 14.311], [4.208, 1.608, 14.607], [2.984, 7.409, 15.248], [4.584, 8.449, 15.009], [6.686, 5.28, 11.572], [5.392, 9.124, 19.558], [8.253, 2.095, 20.127], [0.348, 2.086, 19.687], [9.334, 1.791, 16.022], [8.837, 7.49, 16.365], [3.758, 4.422, 16.266], [3.793, 5.722, 10.027], [1.636, 5.782, 18.383]]}, "structure_after_r2SCAN": {"cell_angstrom": [10.5, 10.5, 29.0], "elements": "O O Si O O O O Si Si O O Si O O O Si O O Si Si Si O O Si O O O Si O O Si Si O O O O O Si Si O O O Si Si O O Si O O Si O O O O O O O O O Si O Si Si O O O O Si Si O O Si Hf O O O Hf Hf O O O Hf O Hf O Hf Hf O O Hf Hf O O O O Hf O O O O Hf Hf O Hf Hf O O O O O O O O O Hf Hf Hf Hf O O O O O Hf O O Hf O O O O Hf O O O Hf Hf O O O Hf O O O O O Nb O O O O O O Sc O Sc O Sc O O O O Sc Sc Sc Nb", "tags": "1000101110101100011011011111001100111011010100010001010111100101000010001122121211112122222221222112121221121122111212221221111111121222112212211111111111111111111111", "positions_angstrom": [[6.36, 1.657, 12.697], [0.514, 7.755, 7.979], [7.578, 5.099, 6.017], [5.448, 2.96, 7.372], [8.27, 7.364, 11.603], [6.96, 9.418, 5.8], [7.475, 6.143, 13.548], [9.648, 0.856, 16.848], [3.116, 9.668, 9.978], [1.35, 4.02, 5.433], [0.739, 9.547, 12.171], [0.034, 3.964, 6.417], [0.212, 1.128, 10.902], [6.496, 10.725, 15.071], [3.249, 5.728, 5.663], [6.077, 6.374, 8.271], [7.47, 6.648, 5.444], [0.388, 7.219, 11.495], [9.441, 0.386, 10.168], [3.808, 7.034, 6.427], [6.966, 2.062, 11.261], [8.168, 1.025, 10.896], [5.039, 7.69, 5.599], [8.019, 7.668, 13.237], [9.503, 9.225, 10.217], [6.79, 8.71, 13.354], [5.803, 1.695, 10.2], [4.252, 4.958, 13.364], [6.71, 7.757, 7.704], [0.316, 5.029, 7.609], [5.25, 0.698, 9.1], [1.363, 0.55, 11.864], [4.504, 6.445, 7.801], [2.979, 3.756, 7.504], [9.634, 0.815, 13.87], [2.684, 0.373, 10.963], [9.642, 6.474, 9.497], [4.164, 3.02, 8.328], [9.567, 7.637, 10.629], [5.605, 4.189, 13.937], [4.05, 3.232, 5.18], [1.94, 6.019, 9.401], [5.555, 2.891, 5.765], [9.503, 2.385, 14.375], [9.461, 0.794, 8.611], [3.743, 1.508, 8.737], [9.966, 0.881, 7.082], [4.702, 9.765, 9.664], [0.534, 10.145, 6.769], [2.902, 4.169, 5.913], [2.411, 9.718, 8.509], [4.702, 5.675, 11.966], [6.595, 4.036, 5.253], [1.717, 0.865, 13.402], [0.008, 2.388, 6.805], [9.363, 8.174, 14.048], [5.972, 6.251, 9.851], [1.939, 7.929, 13.564], [2.758, 8.314, 10.886], [0.559, 6.25, 8.62], [9.084, 4.483, 5.852], [6.165, 9.133, 14.846], [1.488, 8.949, 7.423], [4.345, 3.982, 9.599], [8.576, 0.774, 6.272], [6.12, 1.372, 5.59], [6.996, 5.216, 7.553], [7.029, 0.372, 6.526], [1.578, 8.132, 12.035], [2.605, 8.134, 6.537], [6.599, 0.377, 8.151], [6.583, 7.89, 6.08], [7.238, 2.609, 18.193], [2.33, 6.204, 16.569], [6.623, 6.155, 23.834], [1.704, 0.907, 22.028], [4.51, 4.636, 19.79], [2.815, 9.654, 22.31], [0.334, 3.182, 14.06], [9.481, 4.405, 21.829], [2.967, 0.808, 18.193], [2.028, 2.72, 18.249], [3.289, 2.734, 20.064], [1.757, 9.646, 17.964], [4.181, 2.657, 23.798], [0.291, 9.755, 14.341], [0.228, 0.903, 23.415], [4.234, 0.907, 21.834], [9.429, 2.656, 23.789], [2.818, 2.656, 22.318], [8.065, 6.154, 22.306], [9.428, 6.159, 23.785], [6.624, 9.65, 23.834], [0.483, 7.698, 17.915], [1.372, 2.655, 23.842], [5.48, 0.901, 23.419], [4.231, 4.404, 21.834], [0.324, 6.232, 19.908], [0.856, 4.535, 18.233], [6.95, 4.402, 22.027], [7.21, 5.906, 18.242], [5.478, 7.902, 23.412], [2.938, 9.63, 20.214], [5.479, 4.403, 23.42], [8.067, 2.654, 22.312], [3.038, 3.96, 13.135], [2.982, 6.214, 20.098], [1.701, 4.405, 22.028], [5.486, 6.476, 19.305], [8.24, 7.715, 18.234], [9.478, 7.903, 21.823], [6.951, 0.903, 22.024], [2.512, 3.168, 16.288], [5.855, 5.39, 16.634], [9.802, 4.368, 19.703], [0.226, 4.404, 23.417], [4.335, 8.087, 19.714], [2.815, 6.156, 22.312], [1.371, 6.157, 23.836], [9.483, 0.908, 21.827], [8.295, 6.053, 20.154], [4.229, 7.902, 21.828], [6.624, 2.651, 23.838], [4.322, 0.729, 19.711], [0.336, 9.696, 19.419], [1.649, 9.358, 15.861], [9.666, 0.848, 19.814], [8.555, 0.926, 18.057], [6.257, 4.15, 19.098], [3.362, 4.504, 18.222], [5.662, 1.672, 18.695], [0.226, 7.904, 23.409], [8.414, 5.951, 16.25], [1.698, 7.905, 22.017], [4.181, 9.652, 23.784], [8.065, 9.653, 22.304], [7.222, 4.811, 15.189], [8.489, 9.67, 20.274], [6.949, 7.904, 22.017], [1.373, 9.651, 23.834], [9.574, 7.955, 19.681], [9.43, 9.655, 23.78], [4.179, 6.157, 23.79], [8.119, 3.21, 14.102], [3.092, 8.083, 18.091], [8.558, 4.296, 18.158], [6.027, 1.962, 14.538], [3.899, 6.005, 14.552], [9.627, 9.91, 16.128], [7.284, 3.647, 11.186], [0.606, 1.028, 17.545], [6.658, 2.928, 16.208], [7.053, 8.289, 15.872], [2.224, 2.653, 14.335], [4.269, 1.905, 14.662], [3.017, 7.776, 15.272], [4.602, 8.839, 14.977], [6.744, 5.436, 11.602], [5.47, 9.605, 19.564], [8.35, 2.564, 20.142], [0.437, 2.54, 19.683], [9.37, 2.174, 16.011], [8.858, 7.893, 16.344], [3.813, 4.81, 16.286], [3.794, 5.728, 10.049], [1.723, 6.25, 18.425]]}, "run_times": ["melt and quench of 2 cells with the learned potential PET-MAD, 64 runs (166 atoms): 2,977 to 4,756 s each on 4 vCPUs (AMD EPYC, Intel Xeon).", "r²SCAN relaxation, 128 runs (166 atoms): 106 to 1,069 s each on 16 vCPUs (AMD EPYC, Intel Xeon).", "HSE06 single point, 4 runs (166 atoms): 467 to 502 s each on 16 vCPUs (AMD EPYC)."]}